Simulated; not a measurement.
{"formula": "Pd9Bi2Te", "space_group": "P4/mmm", "property": "band gap", "method": {"name": "HSE06, without phonons or spin–orbit coupling", "program": "dft", "known_error": "In our tests HSE06 closed several narrow gaps, of up to 0.3 eV, and an optical one of 0.75 eV. A zero can also be false where the real crystal has a lower symmetry."}, "notes": ["The calculation keeps the crystal's symmetry, so it could miss a gap that needs orbitals or charges to order, or atoms to pair."], "values": {"band_gap_eV": 0.0, "band_gap_with_spin_orbit_eV": null}, "structure": {"cell": {"a": 4.075, "c": 12.384}, "sites": [["Pd", "1a", 0, 0, 0], ["Pd", "2e", 0, 0.5, 0.5], ["Pd", "2g", 0, 0, 0.3358], ["Pd", "4i", 0, 0.5, 0.1672], ["Bi", "2h", 0.5, 0.5, 0.3299], ["Te", "1c", 0.5, 0.5, 0]], "relaxed_in": "r²SCAN", "starting_structure": "a calculated one from the Alexandria database"}, "ground_state": {"method": "r²SCAN", "program": "dft", "energy_above_hull_meV_per_atom": 65, "band_gap_eV": 0.0, "band_gap_with_spin_orbit_eV": 0.0, "magnetic_order": "none"}, "notes_on_the_results": {"notes": ["HSE06 with spin–orbit coupling wasn't run, since so plain a metal would have no gap with it either."]}, "run_times": {"this_property": ["HSE06 single point with band energies (12 atoms, 147 k-points, bands at 14 k-points): 39 s on 16 vCPUs (AMD EPYC).", "HSE06 single point (12 atoms, 147 k-points): 41 s on 16 vCPUs (Intel Xeon).", "Together these used 21 vCPU-minutes."]}}